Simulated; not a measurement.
{"material": "Zr₂Ag on SiGe(110)", "family": "metallic compounds on silicon and germanium", "design": {"semiconductor": "SiGe", "face": "(110)", "contact": "Zr2Ag"}, "name": "Zr₂Ag on SiGe(110)", "semiconductor": "SiGe", "semiconductor_face": "(110)", "contact": "Zr2Ag", "contact_structure": "relaxed from COD 1509570", "contact_space_group": "I4/mmm", "spin": "none, so any magnetic order is left out", "terminating_element": null, "segregated_element": null, "method": "Periodic cells of alternating semiconductor and contact, each with two interfaces and its own orientation of the contact, which takes the strain. The learned potential PET-MAD chose each cell's endings and arrangement. Our DFT code then relaxed all but the semiconductor's middle in r²SCAN (PAW, 480 eV). A barrier joins r²SCAN's Fermi level to the bulk's HSE06 band edges through the electrostatic potential in that middle, with spin–orbit coupling in the valence edge. It and the interface energy are means of the cell's two interfaces. The interface energy is against the bulk semiconductor and the strained contact, whose strain energy is the learned potential's, at the chemical potentials given, which are in the middle of any range that is left free, and against the pure element for any added atoms. That with no reservoir has each cell at the potentials that favour it least, of those that the two crystals allow. A relaxation has settled once its forces are under 0.12 eV/Å and the next step promises under 0.03 eV, or once they are under 0.35 eV/Å and two steps have gained under 0.03 eV.", "check_against_measurements": {"summary": "This method failed its comparison with measurements on such contacts. Against published barriers of 12 compound contacts on Si and Ge, half of them sputtered nitrides and most with one reading, it was 0.30 eV off (root mean square). The difference between two contacts was 0.36 eV off, which is worse than the 0.26 eV of predicting none, and had the right sign in only 7 of 18 pairs that differ by 0.2 eV or more. Three of the nitrides, including the worst miss, had an amorphous layer at the interface, which the calculation lacks, but it fails without them too. SiGe and interface energies are unchecked. So these values are this method's, and aren't known to be a real contact's.", "properties": {}}, "notes": ["every interface is clean and at 0 K; the search lets the outer 3 to 4 Å of each crystal mix, which for a reactive metal can take up most or all of the contact, as that may be only 11 Å thick", "the search is short and can miss the lowest arrangement, and the barriers have no image lowering or band bending", "the k-mesh is shifted to leave out the zone's centre, so states at a band's very edge aren't sampled; a negative barrier means that the Fermi level lies in the band, and its size is rough", "VASP supplied the band edges' small steps from the k-mesh to the true extrema, and the spin–orbit shift", "SiGe is an ordered crystal, which stands for the alloy with equal parts"], "caution": "Some of these results are doubtful; see the notes after them.", "electron_barrier_eV": 0.74, "hole_barrier_eV": 0.3, "hse06_band_gap_eV": 1.03, "interface_energy_J_per_m2": -1.29, "interface_energy_with_no_reservoir_J_per_m2": -1.14, "values_are": "means over the cells", "cells_without_a_result": 0, "barrier_standard_error_eV": 0.14, "barrier_standard_error_is": "from the 0.14 eV by which such a contact's cells usually scatter", "chemical_potentials_against_the_elements_eV": {"Si": 0.01, "Ge": 0.01, "Zr": -0.08, "Ag": -0.17}, "cells": [{"contact_face": "(001)", "contact_strains_percent": [6.6, -4.0], "area_angstrom2": 87.0, "formula": "Ag16Ge53Si54Zr50", "electron_barrier_eV": 0.74, "hole_barrier_eV": 0.3, "interface_energy_J_per_m2": -1.29, "rough_electron_barriers_at_the_semiconductors_upper_and_lower_faces_from_the_field_in_its_middle_eV": [0.62, 0.85], "depth_of_the_deepest_atom_whose_bonding_differs_from_the_bulks_angstrom": 3.9, "k_mesh": [4, 2, 1], "largest_force_eV_per_angstrom": 0.079, "relaxation_settled": true, "thickest_mixed_layer_angstrom": 5.2, "contact_atoms": 66, "contact_atoms_over_3.6_angstrom_from_the_semiconductors": 27, "structure_from_the_learned_potential": {"lattice_angstrom": [[3.921, 5.545, 0.0], [-11.762, 5.545, 0.0], [-1.618, 0.82, 41.532]], "species": ["Zr", "Zr", "Zr", "Zr", "Zr", "Zr", "Zr", "Zr", "Si", "Ge", "Si", "Si", "Zr", "Zr", "Si", "Zr", "Zr", "Ge", "Zr", "Zr", "Ge", "Zr", "Si", "Zr", "Si", "Zr", "Ge", "Si", "Zr", "Ge", "Ge", "Ge", "Si", "Si", "Ge", "Si", "Ge", "Ge", "Si", "Si", "Ge", "Si", "Ge", "Si", "Ge", "Si", "Ge", "Si", "Si", "Si", "Si", "Ge", "Ge", "Ge", "Ge", "Si", "Si", "Si", "Si", "Ge", "Ge", "Ge", "Ge", "Si", "Si", "Si", "Si", "Ge", "Ge", "Ge", "Ge", "Si", "Si", "Si", "Si", "Ge", "Ge", "Ge", "Ge", "Si", "Si", "Si", "Si", "Ge", "Ge", "Ge", "Ge", "Si", "Si", "Si", "Si", "Ge", "Ge", "Ge", "Ge", "Si", "Si", "Si", "Si", "Ge", "Ge", "Ge", "Ge", "Ge", "Ge", "Si", "Ge", "Ge", "Si", "Si", "Si", "Si", "Zr", "Ge", "Ge", "Ge", "Ge", "Ge", "Si", "Zr", "Zr", "Si", "Zr", "Zr", "Zr", "Zr", "Si", "Zr", "Si", "Ge", "Si", "Ge", "Si", "Zr", "Zr", "Zr", "Zr", "Zr", "Zr", "Zr", "Zr", "Ag", "Ag", "Ag", "Ag", "Ag", "Ag", "Ag", "Ag", "Zr", "Zr", "Zr", "Zr", "Zr", "Zr", "Zr", "Zr", "Zr", "Zr", "Zr", "Zr", "Zr", "Zr", "Zr", "Zr", "Ag", "Ag", "Ag", "Ag", "Ag", "Ag", "Ag", "Ag"], "cartesian_positions_angstrom": [[1.337, 2.73, -17.281], [-6.11, 8.424, -17.045], [-5.342, 3.614, -17.061], [-1.723, 3.668, -17.218], [-8.311, 5.653, -16.962], [-8.181, 10.713, -16.78], [0.32, 6.292, -16.508], [-3.19, 6.107, -16.077], [-5.879, 6.088, -15.829], [-3.788, 8.697, -15.73], [-3.515, 3.187, -15.145], [-10.302, 6.786, -15.193], [-7.875, 7.73, -14.673], [-1.191, 1.813, -14.766], [-1.213, 4.698, -14.772], [1.275, 4.036, -14.383], [-9.31, 4.561, -14.146], [-7.962, 10.436, -14.03], [-6.11, 4.27, -13.89], [-5.059, 7.231, -13.207], [-2.771, 5.745, -13.226], [-0.088, 6.858, -13.156], [-7.643, 6.185, -12.55], [-10.471, 6.928, -12.366], [-1.42, 0.556, -12.372], [-1.494, 3.346, -12.159], [-4.168, 4.149, -11.858], [-2.479, 7.832, -11.972], [-7.812, 8.981, -11.695], [-8.381, 4.019, -11.588], [1.089, 4.157, -11.593], [-6.009, 6.97, -10.047], [-0.005, 0.106, -9.959], [0.097, 5.536, -9.838], [-1.949, 1.605, -9.875], [-4.073, 5.484, -9.85], [-2.016, 6.793, -9.831], [-9.648, 7.044, -9.751], [-7.876, 5.449, -9.693], [-5.906, 8.263, -7.939], [-7.77, 9.784, -7.921], [-1.969, 2.837, -7.837], [0.021, 4.184, -7.841], [-1.956, 8.225, -7.866], [-3.979, 4.15, -7.843], [2.016, 2.852, -7.817], [-7.836, 4.044, -7.788], [-7.847, 5.517, -5.886], [-3.95, 5.541, -5.885], [0.024, 0.019, -5.904], [0.021, 5.554, -5.878], [-5.906, 6.933, -5.911], [-1.96, 6.898, -5.872], [-9.778, 6.952, -5.886], [-1.944, 1.41, -5.894], [-5.881, 8.317, -3.921], [-5.881, 2.772, -3.921], [1.96, 2.772, -3.921], [-1.96, 2.772, -3.921], [-7.841, 4.158, -3.921], [-3.921, 4.158, -3.921], [-7.841, 9.703, -3.921], [0.0, 4.158, -3.921], [-7.841, 5.545, -1.96], [-3.921, 5.545, -1.96], [0.0, 0.0, -1.96], [0.0, 5.545, -1.96], [-5.881, 6.931, -1.96], [-1.96, 6.931, -1.96], [-9.802, 6.931, -1.96], [-1.96, 1.386, -1.96], [-5.881, 8.317, 0.0], [-5.881, 2.772, 0.0], [1.96, 2.772, 0.0], [-1.96, 2.772, 0.0], [-7.841, 4.158, 0.0], [-3.921, 4.158, 0.0], [-7.841, 9.703, 0.0], [0.0, 4.158, 0.0], [-7.841, 5.545, 1.96], [-3.921, 5.545, 1.96], [0.0, 0.0, 1.96], [0.0, 5.545, 1.96], [-5.881, 6.931, 1.96], [-1.96, 6.931, 1.96], [-9.802, 6.931, 1.96], [-1.96, 1.386, 1.96], [-5.881, 8.317, 3.921], [-5.881, 2.772, 3.921], [1.96, 2.772, 3.921], [-1.96, 2.772, 3.921], [-7.841, 4.158, 3.921], [-3.921, 4.158, 3.921], [-7.841, 9.703, 3.921], [0.0, 4.158, 3.921], [-7.855, 5.614, 5.83], [-3.915, 5.608, 5.809], [0.026, -0.081, 5.973], [-0.02, 5.456, 5.956], [-5.887, 6.992, 5.911], [-1.943, 6.931, 5.894], [-9.825, 6.955, 5.915], [-1.952, 1.27, 5.834], [-3.818, 4.139, 7.66], [-0.069, 3.936, 7.948], [-9.715, 8.366, 7.9], [-7.872, 9.911, 8.168], [-7.922, 4.273, 7.779], [-1.989, 8.518, 7.745], [-5.583, 6.932, 9.688], [-2.011, 2.522, 7.867], [-5.94, 8.397, 7.9], [-0.263, 6.469, 8.936], [-3.673, 5.486, 9.679], [-7.702, 5.65, 9.846], [2.286, 6.546, 9.836], [-9.638, 7.276, 10.036], [-5.702, 2.74, 10.128], [-0.8, 4.4, 10.558], [-3.141, 3.096, 11.224], [-5.808, 4.903, 11.728], [-7.884, 10.481, 11.281], [-6.598, 8.229, 11.809], [-0.041, 2.084, 11.806], [-2.524, 6.438, 11.995], [-9.186, 5.688, 12.241], [-4.022, 8.819, 12.566], [1.051, 5.508, 12.172], [-9.186, 8.648, 12.496], [-1.343, 4.145, 13.106], [-0.466, 7.632, 13.345], [-5.152, 6.879, 13.712], [-7.011, 4.843, 14.13], [-8.018, 10.728, 14.098], [-3.955, 4.553, 14.43], [-7.952, 7.345, 14.635], [-10.696, 8.881, 14.678], [-1.993, 2.01, 14.609], [-5.474, 9.458, 14.921], [-2.783, 7.781, 14.92], [-0.754, 5.67, 15.171], [-7.881, 9.43, 16.733], [-10.224, 6.461, 16.378], [1.619, 5.729, 16.878], [-0.577, 3.128, 17.027], [-4.46, 2.634, 16.732], [-2.872, 5.061, 17.03], [-6.963, 4.633, 16.634], [-5.22, 6.934, 16.557], [-7.553, 6.898, 18.44], [-5.489, 9.666, 18.399], [-9.98, 8.863, 18.669], [-11.889, 6.191, 18.751], [-0.624, 5.575, 18.786], [-2.653, 2.671, 18.897], [-3.022, 7.63, 18.538], [-5.076, 4.831, 18.775], [-7.616, 9.261, 20.602], [-9.574, 6.466, 20.738], [1.566, 5.685, 20.775], [-0.398, 3.04, 20.798], [-4.932, 2.502, 20.9], [-2.838, 5.195, 20.764], [-7.368, 4.457, 20.641], [-5.318, 7.351, 20.594], [-11.866, 6.099, 22.459], [-9.773, 8.821, 22.518], [-2.568, 2.376, 22.602], [-0.682, 5.726, 22.556], [-5.205, 5.14, 22.345], [-3.314, 7.404, 22.847], [-7.388, 6.893, 22.788], [-5.442, 9.504, 22.767]]}, "structure_relaxed_in_r2scan": {"lattice_angstrom": [[3.921, 5.545, 0.0], [-11.762, 5.545, 0.0], [-1.468, 0.826, 41.568]], "species": ["Zr", "Zr", "Zr", "Zr", "Zr", "Zr", "Zr", "Zr", "Si", "Ge", "Si", "Si", "Zr", "Zr", "Si", "Zr", "Zr", "Ge", "Zr", "Zr", "Ge", "Zr", "Si", "Zr", "Si", "Zr", "Ge", "Si", "Zr", "Ge", "Ge", "Ge", "Si", "Si", "Ge", "Si", "Ge", "Ge", "Si", "Si", "Ge", "Si", "Ge", "Si", "Ge", "Si", "Ge", "Si", "Si", "Si", "Si", "Ge", "Ge", "Ge", "Ge", "Si", "Si", "Si", "Si", "Ge", "Ge", "Ge", "Ge", "Si", "Si", "Si", "Si", "Ge", "Ge", "Ge", "Ge", "Si", "Si", "Si", "Si", "Ge", "Ge", "Ge", "Ge", "Si", "Si", "Si", "Si", "Ge", "Ge", "Ge", "Ge", "Si", "Si", "Si", "Si", "Ge", "Ge", "Ge", "Ge", "Si", "Si", "Si", "Si", "Ge", "Ge", "Ge", "Ge", "Ge", "Ge", "Si", "Ge", "Ge", "Si", "Si", "Si", "Si", "Zr", "Ge", "Ge", "Ge", "Ge", "Ge", "Si", "Zr", "Zr", "Si", "Zr", "Zr", "Zr", "Zr", "Si", "Zr", "Si", "Ge", "Si", "Ge", "Si", "Zr", "Zr", "Zr", "Zr", "Zr", "Zr", "Zr", "Zr", "Ag", "Ag", "Ag", "Ag", "Ag", "Ag", "Ag", "Ag", "Zr", "Zr", "Zr", "Zr", "Zr", "Zr", "Zr", "Zr", "Zr", "Zr", "Zr", "Zr", "Zr", "Zr", "Zr", "Zr", "Ag", "Ag", "Ag", "Ag", "Ag", "Ag", "Ag", "Ag"], "cartesian_positions_angstrom": [[1.174, 2.74, -17.362], [-5.98, 8.463, -16.956], [-5.486, 3.566, -17.066], [-1.824, 3.736, -17.288], [-8.531, 5.743, -17.076], [-8.242, 10.688, -16.834], [0.137, 6.239, -16.52], [-3.381, 6.045, -16.054], [-6.092, 6.045, -15.91], [-3.722, 8.71, -15.553], [-3.631, 3.174, -15.197], [-10.439, 6.852, -15.241], [-7.996, 7.792, -14.775], [-1.354, 1.789, -14.812], [-1.411, 4.61, -14.772], [1.14, 4.035, -14.432], [-9.35, 4.684, -14.186], [-8.057, 10.437, -14.101], [-6.01, 4.365, -13.711], [-5.133, 7.411, -13.339], [-3.107, 5.584, -13.205], [-0.27, 6.781, -13.27], [-7.623, 6.317, -12.622], [-10.569, 6.934, -12.36], [-1.558, 0.531, -12.434], [-1.591, 3.319, -12.203], [-4.191, 3.897, -11.652], [-2.564, 7.747, -12.068], [-7.894, 9.059, -11.762], [-8.468, 4.172, -11.642], [0.997, 4.142, -11.597], [-5.977, 6.981, -10.033], [0.097, 0.048, -9.879], [0.148, 5.572, -9.792], [-1.838, 1.526, -9.836], [-4.051, 5.467, -9.813], [-2.0, 6.795, -9.9], [-9.624, 7.039, -9.742], [-7.851, 5.446, -9.674], [-5.868, 8.239, -7.906], [-7.716, 9.771, -7.85], [-1.927, 2.843, -7.834], [0.049, 4.202, -7.818], [-1.927, 8.224, -7.886], [-3.945, 4.144, -7.821], [2.045, 2.865, -7.813], [-7.812, 4.037, -7.78], [-7.825, 5.511, -5.88], [-3.93, 5.536, -5.874], [0.047, 0.034, -5.876], [0.036, 5.562, -5.861], [-5.884, 6.923, -5.894], [-1.946, 6.901, -5.884], [-9.751, 6.955, -5.888], [-1.926, 1.412, -5.892], [-5.881, 8.317, -3.921], [-5.881, 2.772, -3.921], [1.96, 2.772, -3.921], [-1.96, 2.772, -3.921], [-7.841, 4.158, -3.921], [-3.921, 4.158, -3.921], [-7.841, 9.703, -3.921], [0.0, 4.158, -3.921], [-7.841, 5.545, -1.96], [-3.921, 5.545, -1.96], [0.0, 0.0, -1.96], [0.0, 5.545, -1.96], [-5.881, 6.931, -1.96], [-1.96, 6.931, -1.96], [-9.802, 6.931, -1.96], [-1.96, 1.386, -1.96], [-5.881, 8.317, 0.0], [-5.881, 2.772, 0.0], [1.96, 2.772, 0.0], [-1.96, 2.772, 0.0], [-7.841, 4.158, 0.0], [-3.921, 4.158, 0.0], [-7.841, 9.703, 0.0], [0.0, 4.158, 0.0], [-7.841, 5.545, 1.96], [-3.921, 5.545, 1.96], [0.0, 0.0, 1.96], [0.0, 5.545, 1.96], [-5.881, 6.931, 1.96], [-1.96, 6.931, 1.96], [-9.802, 6.931, 1.96], [-1.96, 1.386, 1.96], [-5.881, 8.317, 3.921], [-5.881, 2.772, 3.921], [1.96, 2.772, 3.921], [-1.96, 2.772, 3.921], [-7.841, 4.158, 3.921], [-3.921, 4.158, 3.921], [-7.841, 9.703, 3.921], [0.0, 4.158, 3.921], [-7.878, 5.6, 5.825], [-3.909, 5.622, 5.801], [-0.0, -0.064, 5.938], [-0.024, 5.458, 5.929], [-5.907, 6.973, 5.895], [-1.936, 6.946, 5.897], [-9.843, 6.948, 5.901], [-1.971, 1.3, 5.858], [-3.822, 4.187, 7.68], [-0.049, 3.951, 7.915], [-9.713, 8.348, 7.884], [-7.89, 9.926, 8.104], [-7.967, 4.239, 7.757], [-1.983, 8.556, 7.719], [-5.745, 6.908, 9.683], [-1.994, 2.577, 7.885], [-5.988, 8.371, 7.862], [-0.12, 6.483, 8.915], [-3.801, 5.526, 9.715], [-7.805, 5.544, 9.852], [2.454, 6.43, 9.819], [-9.736, 7.23, 10.031], [-5.713, 2.687, 10.075], [-0.761, 4.431, 10.555], [-3.081, 3.139, 11.155], [-5.832, 4.868, 11.704], [-7.801, 10.524, 11.48], [-6.559, 8.24, 11.876], [-0.001, 2.104, 11.88], [-2.507, 6.459, 11.959], [-9.146, 5.738, 12.306], [-3.99, 8.831, 12.595], [1.098, 5.545, 12.161], [-9.148, 8.649, 12.562], [-1.321, 4.209, 13.064], [-0.483, 7.702, 13.267], [-5.092, 6.866, 13.672], [-6.955, 4.851, 14.142], [-8.028, 10.719, 14.222], [-3.885, 4.58, 14.38], [-7.885, 7.34, 14.74], [-10.68, 8.868, 14.709], [-2.003, 2.04, 14.503], [-5.421, 9.428, 14.974], [-2.776, 7.764, 14.981], [-0.701, 5.729, 15.129], [-7.846, 9.445, 16.856], [-10.241, 6.433, 16.388], [1.709, 5.805, 16.809], [-0.625, 3.054, 16.966], [-4.37, 2.634, 16.691], [-2.831, 5.034, 16.993], [-6.944, 4.644, 16.654], [-5.213, 6.91, 16.565], [-7.548, 6.896, 18.428], [-5.47, 9.686, 18.399], [-10.025, 8.9, 18.621], [-11.88, 6.222, 18.787], [-0.604, 5.544, 18.733], [-2.634, 2.649, 18.925], [-2.973, 7.603, 18.494], [-5.033, 4.791, 18.725], [-7.618, 9.268, 20.567], [-9.541, 6.586, 20.74], [1.525, 5.681, 20.792], [-0.353, 3.048, 20.88], [-4.963, 2.445, 20.865], [-2.825, 5.177, 20.746], [-7.356, 4.443, 20.584], [-5.281, 7.323, 20.546], [-11.853, 6.024, 22.388], [-9.585, 8.981, 22.735], [-2.608, 2.355, 22.654], [-0.714, 5.782, 22.589], [-5.226, 5.1, 22.322], [-3.375, 7.422, 22.867], [-7.367, 6.922, 22.778], [-5.4, 9.647, 22.664]]}}], "notes_on_the_results": {"notes": ["in its cell the two crystals have mixed, so the interface isn't abrupt: the barrier there is that of the mixed layer found, and not of the contact's own crystal and face, and the interface energy includes the heat of that reaction, as far as this thin cell and short search let it go", "the search could add or remove atoms at the chemical potentials given, as if from a reservoir, and the interface energy includes what that gained; had the two crystals been their only source, with pure elements left over, the same cells would give −1.14 J/m², or less if those elements reacted in turn"]}, "run_times": ["structure search with the learned potential PET-MAD, 2 runs (121 to 173 atoms): 588 to 879 s each on 16 vCPUs (AMD EPYC).", "r²SCAN relaxation in our DFT code (173 atoms): 474 s on 16 vCPUs (AMD EPYC).", "r²SCAN single point in our DFT code (173 atoms): 944 s on 16 vCPUs (AMD EPYC)."]}